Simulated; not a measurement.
{"material": "amorphous Ti₁O₁.₇₁N₀.₁₉ on Ge₇Sn", "family": "amorphous insulators on silicon, germanium and other cubic channels", "design": {"channel": "Ge7Sn", "host": "Ti", "guest": null, "share": 0.5, "nitrogen": 0.1}, "what": "one periodic stack of amorphous Ti₁O₁.₇₁N₀.₁₉ and Ge₇Sn(001), with two interfaces", "formula": "Sn12Ti46Ge76N10O93", "method": "A stack is periodic, with two abrupt interfaces on Ge₇Sn(001), and has no native oxide, interlayer, hydrogen or fixed charge. The insulator has just enough extra anions to take the electrons of the faces' cut bonds. The channel is an unstrained, ordered cell of eight atoms, and not a random alloy. The insulator was melted and quenched between the faces by the learned potential PET-MAD, with every mass set to 25 u, under restraints that keep the channel whole, its back bonds free of anions, the anions apart and the film unpolarised. Then r²SCAN relaxed it for up to about eight steps at one k-point, with the channel's inner planes held, and lined up the two sides by the potentials at their atoms. The insulator's edges are medians over 6 cells of the glass alone, which PET-MAD quenched and r²SCAN relaxed. They are from PBE0 with 1/ε∞ of exact exchange, in one snapshot of PET-MAD's zero-point and 300 K vibrations. The channel's edges are HSE06's at r²SCAN's lattice, with the valence edge raised as spin–orbit coupling raises r²SCAN's. The code is our DFT code, but for the channel's lattice and spin–orbit shift and the glass's ε∞, which are VASP's.", "check_against_measurements": {"summary": "This method failed its check, against internal photoemission from one group on 12 channels and photoemission from seven groups on silicon. Between channels, a change in the insulator's conduction edge over the channel's valence edge was 0.68 eV off (root mean square), where 0.5 was allowed and predicting no change gives 0.70. A change of insulator was 0.69 eV off for electrons, against 0.64, and 0.87 for holes, against 0.92. Without silica, both were about twice as far off as predicting no change. Against internal photoemission, the conduction edges of insulators other than silica lay 0.5 eV too low on silicon, on average, and 0.5 eV too high on germanium. Barriers for holes were 0.7 eV too high on average, and Al₂O₃'s and HfO₂'s on silicon 0.9 to 2.3 eV too high. Nine of the alloy channels weren't compared, SiGe among them. The channel's gap, which the barrier for electrons subtracts, is unchecked, as are the density, the permittivity and the bonds.", "properties": {}}, "caveats": ["The potential feels no long-range field, and it sets where the ions near the interface end up, and so the interface's dipole. Melting eight pairs again in r²SCAN moved their mean barriers by up to 0.7 eV, and the standard errors leave that out.", "A stack has a gap if r²SCAN gives it over 0.3 eV at its one k-point. The others are averaged in, and the mean is unsound if they are the majority.", "By our own rule, a cell is partly crystallised if its cations' strongest Bragg peak is over half a perfect crystal's. Glassy ones have 0.15 to 0.4 of it, and some lie between.", "The hybrid's gaps of these glasses can miss those of real films by about 2 eV either way. Silica's is 9.9 eV against a measured 8.9 (Afanas'ev and Stesmans, 2000)."], "caution": "Some of these results are doubtful; see the notes after them.", "this_stack": {"electron_barrier_ev": 1.799, "hole_barrier_ev": 2.09, "r2scan_gap_at_one_k_point_ev": 0.235}, "mean_of_all_stacks": {"electron_barrier_ev": 1.299, "hole_barrier_ev": 2.593, "percent_with_a_gap": 80.0}, "partly_crystallised": false, "strongest_bragg_peak_of_the_cations": 0.211, "mean_atom_of_the_channel_faces": {"bonds_to_insulator_anions": 1.938, "bonds_to_insulator_cations": 0.0, "bonds_along_the_face": 0.125, "share_with_under_four_bonds": 0.062}, "largest_force_left_ev_angstrom": 0.132, "quench_ps": 14.1, "structure_from_learned_potential": {"lattice_angstrom": [[11.592, 0.0, 0.0], [0.0, 11.592, 0.0], [0.0, 0.0, 31.016]], "sites_fractional": [["Ge", 0.9858, 0.972, 0.4728], ["Ge", 0.255, 0.2751, 0.4714], ["Ge", 0.028, 0.5111, 0.4721], ["Ge", 0.2283, 0.7157, 0.4756], ["Ge", 0.5161, 0.0165, 0.4663], ["Ge", 0.7162, 0.2357, 0.4691], ["Ge", 0.4551, 0.4531, 0.4778], ["Ge", 0.7632, 0.7895, 0.4669], ["Ge", 0.1319, 0.3848, 0.421], ["Sn", 0.3586, 0.1232, 0.4227], ["Ge", 0.1239, 0.8599, 0.4264], ["Sn", 0.3793, 0.6172, 0.4247], ["Ge", 0.6097, 0.3748, 0.4247], ["Sn", 0.8791, 0.1295, 0.4256], ["Ge", 0.6314, 0.8906, 0.418], ["Sn", 0.8706, 0.6207, 0.4266], ["Ge", 0.0074, 0.2574, 0.3761], ["Ge", 0.2371, 0.9873, 0.3757], ["Ge", 0.9988, 0.748, 0.3757], ["Ge", 0.2502, 0.5007, 0.3725], ["Ge", 0.4975, 0.2497, 0.375], ["Ge", 0.7552, 0.0064, 0.3722], ["Ge", 0.507, 0.7554, 0.3761], ["Ge", 0.7389, 0.494, 0.3769], ["Ge", 0.125, 0.125, 0.3286], ["Ge", 0.375, 0.375, 0.3286], ["Ge", 0.125, 0.625, 0.3286], ["Ge", 0.375, 0.875, 0.3286], ["Ge", 0.625, 0.125, 0.3286], ["Ge", 0.875, 0.375, 0.3286], ["Ge", 0.625, 0.625, 0.3286], ["Ge", 0.875, 0.875, 0.3286], ["Ge", 0.0041, 0.9959, 0.2834], ["Ge", 0.2459, 0.2541, 0.2834], ["Ge", 0.0041, 0.4959, 0.2834], ["Ge", 0.2459, 0.7541, 0.2834], ["Ge", 0.5041, 0.9959, 0.2834], ["Ge", 0.7459, 0.2541, 0.2834], ["Ge", 0.5041, 0.4959, 0.2834], ["Ge", 0.7459, 0.7541, 0.2834], ["Ge", 0.125, 0.375, 0.2351], ["Sn", 0.375, 0.125, 0.2351], ["Ge", 0.125, 0.875, 0.2351], ["Sn", 0.375, 0.625, 0.2351], ["Ge", 0.625, 0.375, 0.2351], ["Sn", 0.875, 0.125, 0.2351], ["Ge", 0.625, 0.875, 0.2351], ["Sn", 0.875, 0.625, 0.2351], ["Ge", 0.0041, 0.2541, 0.1869], ["Ge", 0.2459, 0.9959, 0.1869], ["Ge", 0.0041, 0.7541, 0.1869], ["Ge", 0.2459, 0.4959, 0.1869], ["Ge", 0.5041, 0.2541, 0.1869], ["Ge", 0.7459, 0.9959, 0.1869], ["Ge", 0.5041, 0.7541, 0.1869], ["Ge", 0.7459, 0.4959, 0.1869], ["Ge", 0.125, 0.125, 0.1417], ["Ge", 0.375, 0.375, 0.1417], ["Ge", 0.125, 0.625, 0.1417], ["Ge", 0.375, 0.875, 0.1417], ["Ge", 0.625, 0.125, 0.1417], ["Ge", 0.875, 0.375, 0.1417], ["Ge", 0.625, 0.625, 0.1417], ["Ge", 0.875, 0.875, 0.1417], ["Ge", 0.0134, 0.9883, 0.0908], ["Ge", 0.2341, 0.2662, 0.0964], ["Ge", 0.9883, 0.5094, 0.0973], ["Ge", 0.2676, 0.7343, 0.0968], ["Ge", 0.4957, 0.0049, 0.0998], ["Ge", 0.7753, 0.2266, 0.094], ["Ge", 0.5125, 0.4885, 0.0948], ["Ge", 0.7388, 0.7606, 0.0953], ["Ge", 0.1215, 0.4027, 0.0501], ["Sn", 0.3697, 0.1365, 0.0518], ["Ge", 0.156, 0.8623, 0.0507], ["Sn", 0.3796, 0.5837, 0.0347], ["Ge", 0.6533, 0.3639, 0.0541], ["Sn", 0.9152, 0.0884, 0.0189], ["Ge", 0.6071, 0.8837, 0.0521], ["Sn", 0.8711, 0.6475, 0.0421], ["Ge", 0.9963, 0.3014, 0.9953], ["Ge", 0.3014, 0.9808, 0.9955], ["Ge", 0.0722, 0.7039, 0.0054], ["Ge", 0.1943, 0.5286, 0.9883], ["Ge", 0.5342, 0.2384, 0.0071], ["Ge", 0.7169, 0.9849, 0.9957], ["Ge", 0.4831, 0.7667, 0.0013], ["Ge", 0.7686, 0.476, 0.9991], ["O", 0.0189, 0.7544, 0.9545], ["Ti", 0.7686, 0.6349, 0.8566], ["O", 0.1884, 0.7135, 0.7711], ["Ti", 0.9056, 0.855, 0.9417], ["O", 0.0473, 0.8318, 0.8139], ["O", 0.4397, 0.5868, 0.6357], ["N", 0.9449, 0.6676, 0.7333], ["O", 0.801, 0.8045, 0.8954], ["Ti", 0.9313, 0.0413, 0.7493], ["O", 0.4397, 0.8011, 0.6677], ["O", 0.7458, 0.0842, 0.7443], ["Ti", 0.6388, 0.8194, 0.9118], ["Ti", 0.4035, 0.2824, 0.5661], ["O", 0.404, 0.0578, 0.9571], ["O", 0.8018, 0.8451, 0.9857], ["O", 0.3955, 0.3304, 0.8209], ["N", 0.6582, 0.7574, 0.7631], ["O", 0.0312, 0.5432, 0.807], ["O", 0.4503, 0.4744, 0.8928], ["O", 0.8542, 0.5685, 0.5756], ["Ti", 0.5348, 0.7097, 0.6278], ["Ti", 0.3397, 0.9324, 0.6612], ["Ti", 0.6214, 0.9338, 0.5615], ["Ti", 0.9157, 0.8635, 0.8391], ["O", 0.2554, 0.9806, 0.5241], ["O", 0.9715, 0.4268, 0.5145], ["O", 0.352, 0.4076, 0.7031], ["O", 0.7334, 0.5093, 0.5064], ["Ti", 0.148, 0.4512, 0.8229], ["Ti", 0.94, 0.4322, 0.9116], ["O", 0.2488, 0.0847, 0.6755], ["O", 0.5064, 0.8216, 0.5823], ["Ti", 0.1667, 0.0916, 0.546], ["O", 0.9474, 0.1934, 0.755], ["O", 0.8609, 0.3325, 0.8794], ["O", 0.9468, 0.9511, 0.6128], ["Ti", 0.1502, 0.2797, 0.8914], ["Ti", 0.3927, 0.6025, 0.8609], ["O", 0.5084, 0.2789, 0.9519], ["O", 0.1261, 0.6133, 0.4957], ["O", 0.5886, 0.9339, 0.7167], ["Ti", 0.696, 0.9272, 0.7595], ["O", 0.4909, 0.5976, 0.8087], ["O", 0.5833, 0.9331, 0.8099], ["O", 0.885, 0.7352, 0.6514], ["O", 0.492, 0.9539, 0.5186], ["O", 0.229, 0.4265, 0.7665], ["N", 0.0173, 0.4278, 0.7213], ["Ti", 0.8346, 0.4371, 0.5446], ["Ti", 0.3567, 0.8797, 0.5528], ["N", 0.6159, 0.7202, 0.864], ["Ti", 0.6014, 0.5169, 0.7733], ["O", 0.3648, 0.8468, 0.9755], ["O", 0.5262, 0.1462, 0.7843], ["Ti", 0.3658, 0.3365, 0.7611], ["N", 0.837, 0.5056, 0.6614], ["O", 0.565, 0.1791, 0.7025], ["O", 0.5378, 0.3784, 0.7561], ["O", 0.091, 0.0255, 0.756], ["Ti", 0.7881, 0.6267, 0.6272], ["N", 0.3569, 0.3538, 0.5069], ["O", 0.4765, 0.1305, 0.8723], ["Ti", 0.4725, 0.4899, 0.6799], ["Ti", 0.9805, 0.5636, 0.6895], ["O", 0.1545, 0.2005, 0.5054], ["O", 0.5927, 0.1462, 0.4768], ["O", 0.5544, 0.2581, 0.5629], ["O", 0.1777, 0.035, 0.9716], ["O", 0.7747, 0.3528, 0.5923], ["O", 0.5006, 0.9163, 0.9003], ["O", 0.7588, 0.3147, 0.7141], ["O", 0.9648, 0.998, 0.9624], ["O", 0.359, 0.6815, 0.9122], ["Ti", 0.8589, 0.8974, 0.6639], ["O", 0.3017, 0.2024, 0.7487], ["Ti", 0.5367, 0.4383, 0.9419], ["O", 0.0604, 0.2932, 0.9438], ["O", 0.7316, 0.5493, 0.7417], ["O", 0.7626, 0.277, 0.5208], ["O", 0.8256, 0.8701, 0.7244], ["O", 0.7306, 0.9686, 0.6545], ["Ti", 0.2957, 0.8216, 0.781], ["O", 0.8653, 0.1305, 0.5858], ["O", 0.9456, 0.0289, 0.687], ["O", 0.3041, 0.1589, 0.5727], ["Ti", 0.545, 0.7684, 0.7146], ["N", 0.7034, 0.5101, 0.8263], ["O", 0.3251, 0.9973, 0.7925], ["O", 0.2888, 0.898, 0.6059], ["O", 0.7219, 0.2689, 0.8016], ["O", 0.302, 0.7575, 0.5238], ["O", 0.9811, 0.9218, 0.8893], ["O", 0.661, 0.7525, 0.5076], ["O", 0.6741, 0.9765, 0.9377], ["Ti", 0.9641, 0.1151, 0.6313], ["O", 0.0831, 0.4409, 0.8852], ["O", 0.5025, 0.5432, 0.521], ["O", 0.1447, 0.2974, 0.8322], ["Ti", 0.7776, 0.6897, 0.7242], ["Ti", 0.9184, 0.3042, 0.7156], ["Ti", 0.2448, 0.2052, 0.6359], ["Ti", 0.5356, 0.7628, 0.8132], ["O", 0.0169, 0.0115, 0.5283], ["O", 0.1391, 0.5593, 0.6761], ["O", 0.8623, 0.5639, 0.8967], ["O", 0.6022, 0.3256, 0.8815], ["O", 0.1153, 0.1245, 0.8876], ["O", 0.8556, 0.9665, 0.7995], ["N", 0.6568, 0.7096, 0.671], ["O", 0.1074, 0.1393, 0.6047], ["Ti", 0.0293, 0.6872, 0.7845], ["Ti", 0.7271, 0.3589, 0.8481], ["O", 0.6815, 0.4915, 0.9522], ["O", 0.6134, 0.1179, 0.9858], ["O", 0.5817, 0.7429, 0.958], ["O", 0.5107, 0.5911, 0.722], ["O", 0.3019, 0.2894, 0.9028], ["Ti", 0.8644, 0.9741, 0.5594], ["Ti", 0.5294, 0.0694, 0.9282], ["O", 0.9262, 0.2502, 0.66], ["O", 0.8697, 0.88, 0.4955], ["O", 0.2774, 0.908, 0.7197], ["O", 0.7309, 0.0454, 0.5348], ["O", 0.4656, 0.4849, 0.9885], ["O", 0.7603, 0.8636, 0.5765], ["Ti", 0.6039, 0.0725, 0.6634], ["Ti", 0.1049, 0.0017, 0.9193], ["Ti", 0.2373, 0.0544, 0.7405], ["O", 0.5976, 0.0528, 0.5958], ["O", 0.3621, 0.3186, 0.6201], ["Ti", 0.739, 0.3591, 0.6526], ["O", 0.4534, 0.0281, 0.6528], ["Ti", 0.177, 0.4307, 0.7047], ["O", 0.2223, 0.9047, 0.9007], ["Ti", 0.4694, 0.0456, 0.8178], ["Ti", 0.6991, 0.1925, 0.5748], ["Ti", 0.4389, 0.3007, 0.8732], ["O", 0.6914, 0.2011, 0.6365], ["Ti", 0.6552, 0.2161, 0.7505], ["O", 0.2625, 0.545, 0.8442], ["Ti", 0.3563, 0.8309, 0.8977], ["O", 0.4298, 0.7785, 0.7581], ["N", 0.8938, 0.4078, 0.9752], ["O", 0.6424, 0.6255, 0.5911], ["Ti", 0.639, 0.6099, 0.5326], ["N", 0.376, 0.7848, 0.8377], ["O", 0.1655, 0.3053, 0.6663], ["O", 0.601, 0.4198, 0.6576], ["O", 0.8682, 0.7134, 0.8195]]}, "structure_after_r2scan": {"lattice_angstrom": [[11.592, 0.0, 0.0], [0.0, 11.592, 0.0], [0.0, 0.0, 31.016]], "sites_fractional": [["Ge", 0.9925, 0.9683, 0.4711], ["Ge", 0.2637, 0.2778, 0.4697], ["Ge", 0.0348, 0.5134, 0.4703], ["Ge", 0.2324, 0.7186, 0.4738], ["Ge", 0.5231, 0.016, 0.4636], ["Ge", 0.7218, 0.2297, 0.4645], ["Ge", 0.4719, 0.4536, 0.4775], ["Ge", 0.7707, 0.7874, 0.465], ["Ge", 0.138, 0.3858, 0.4202], ["Sn", 0.3624, 0.1208, 0.4224], ["Ge", 0.1279, 0.8594, 0.4249], ["Sn", 0.3858, 0.616, 0.4263], ["Ge", 0.6157, 0.3723, 0.4235], ["Sn", 0.8864, 0.1249, 0.4241], ["Ge", 0.6366, 0.8874, 0.4173], ["Sn", 0.8733, 0.6169, 0.4262], ["Ge", 0.0107, 0.2593, 0.3751], ["Ge", 0.2385, 0.9889, 0.3746], ["Ge", 0.9999, 0.7476, 0.3752], ["Ge", 0.2541, 0.5042, 0.3723], ["Ge", 0.4988, 0.2501, 0.3745], ["Ge", 0.7563, 0.0057, 0.3713], ["Ge", 0.5078, 0.7548, 0.3757], ["Ge", 0.7402, 0.494, 0.3757], ["Ge", 0.125, 0.125, 0.3286], ["Ge", 0.375, 0.375, 0.3286], ["Ge", 0.125, 0.625, 0.3286], ["Ge", 0.375, 0.875, 0.3286], ["Ge", 0.625, 0.125, 0.3286], ["Ge", 0.875, 0.375, 0.3286], ["Ge", 0.625, 0.625, 0.3286], ["Ge", 0.875, 0.875, 0.3286], ["Ge", 0.0041, 0.9959, 0.2834], ["Ge", 0.2459, 0.2541, 0.2834], ["Ge", 0.0041, 0.4959, 0.2834], ["Ge", 0.2459, 0.7541, 0.2834], ["Ge", 0.5041, 0.9959, 0.2834], ["Ge", 0.7459, 0.2541, 0.2834], ["Ge", 0.5041, 0.4959, 0.2834], ["Ge", 0.7459, 0.7541, 0.2834], ["Ge", 0.125, 0.375, 0.2351], ["Sn", 0.375, 0.125, 0.2351], ["Ge", 0.125, 0.875, 0.2351], ["Sn", 0.375, 0.625, 0.2351], ["Ge", 0.625, 0.375, 0.2351], ["Sn", 0.875, 0.125, 0.2351], ["Ge", 0.625, 0.875, 0.2351], ["Sn", 0.875, 0.625, 0.2351], ["Ge", 0.0041, 0.2541, 0.1869], ["Ge", 0.2459, 0.9959, 0.1869], ["Ge", 0.0041, 0.7541, 0.1869], ["Ge", 0.2459, 0.4959, 0.1869], ["Ge", 0.5041, 0.2541, 0.1869], ["Ge", 0.7459, 0.9959, 0.1869], ["Ge", 0.5041, 0.7541, 0.1869], ["Ge", 0.7459, 0.4959, 0.1869], ["Ge", 0.125, 0.125, 0.1417], ["Ge", 0.375, 0.375, 0.1417], ["Ge", 0.125, 0.625, 0.1417], ["Ge", 0.375, 0.875, 0.1417], ["Ge", 0.625, 0.125, 0.1417], ["Ge", 0.875, 0.375, 0.1417], ["Ge", 0.625, 0.625, 0.1417], ["Ge", 0.875, 0.875, 0.1417], ["Ge", 0.0065, 0.9971, 0.0918], ["Ge", 0.2371, 0.2626, 0.0963], ["Ge", 0.9848, 0.5101, 0.0973], ["Ge", 0.2495, 0.7461, 0.0977], ["Ge", 0.4948, 0.0078, 0.0986], ["Ge", 0.7711, 0.2313, 0.0958], ["Ge", 0.5161, 0.4856, 0.096], ["Ge", 0.7361, 0.7632, 0.0957], ["Ge", 0.11, 0.3883, 0.052], ["Sn", 0.3745, 0.142, 0.0487], ["Ge", 0.1588, 0.8848, 0.0484], ["Sn", 0.4021, 0.5994, 0.0359], ["Ge", 0.6561, 0.3622, 0.0495], ["Sn", 0.9216, 0.0901, 0.0123], ["Ge", 0.6135, 0.8937, 0.0507], ["Sn", 0.8612, 0.6431, 0.0432], ["Ge", 0.9978, 0.3029, 0.9903], ["Ge", 0.3085, 0.9999, 0.9898], ["Ge", 0.0518, 0.7274, 0.0131], ["Ge", 0.1887, 0.5624, 0.02], ["Ge", 0.5366, 0.2398, 0.0021], ["Ge", 0.7229, 0.9897, 0.9927], ["Ge", 0.487, 0.784, 0.0012], ["Ge", 0.7717, 0.4769, 0.9961], ["O", 0.0231, 0.7499, 0.9571], ["Ti", 0.7842, 0.6483, 0.8537], ["O", 0.203, 0.6954, 0.7597], ["Ti", 0.9094, 0.847, 0.9408], ["O", 0.1026, 0.8354, 0.804], ["O", 0.4376, 0.593, 0.6346], ["N", 0.9494, 0.673, 0.7288], ["O", 0.7993, 0.7797, 0.9036], ["Ti", 0.9465, 0.0591, 0.7463], ["O", 0.4401, 0.8064, 0.666], ["O", 0.7555, 0.0881, 0.7458], ["Ti", 0.6424, 0.8132, 0.9116], ["Ti", 0.4119, 0.2839, 0.5627], ["O", 0.4013, 0.0692, 0.9485], ["O", 0.8146, 0.8534, 0.9875], ["O", 0.4021, 0.3353, 0.8171], ["N", 0.6594, 0.7584, 0.76], ["O", 0.0357, 0.5404, 0.7996], ["O", 0.4505, 0.4775, 0.8897], ["O", 0.8193, 0.5713, 0.5647], ["Ti", 0.5325, 0.7157, 0.6249], ["Ti", 0.3409, 0.9382, 0.6584], ["Ti", 0.6269, 0.9357, 0.5587], ["Ti", 0.9706, 0.873, 0.8298], ["O", 0.2656, 0.9877, 0.519], ["O", 0.9835, 0.4305, 0.5143], ["O", 0.3563, 0.4171, 0.6986], ["O", 0.7484, 0.4952, 0.4954], ["Ti", 0.1526, 0.4483, 0.8178], ["Ti", 0.9462, 0.429, 0.9075], ["O", 0.2566, 0.0914, 0.6721], ["O", 0.507, 0.8308, 0.5807], ["Ti", 0.1743, 0.0942, 0.543], ["O", 0.9553, 0.2124, 0.7513], ["O", 0.8662, 0.328, 0.8769], ["O", 0.9541, 0.9508, 0.6103], ["Ti", 0.157, 0.2783, 0.8861], ["Ti", 0.3925, 0.6046, 0.8568], ["O", 0.5141, 0.2969, 0.949], ["O", 0.1272, 0.6197, 0.4934], ["O", 0.5889, 0.9386, 0.7132], ["Ti", 0.6941, 0.9338, 0.7537], ["O", 0.496, 0.603, 0.8071], ["O", 0.5868, 0.938, 0.8056], ["O", 0.8848, 0.7364, 0.6488], ["O", 0.4994, 0.9518, 0.5154], ["O", 0.2309, 0.4287, 0.761], ["N", 0.0207, 0.4401, 0.7143], ["Ti", 0.8371, 0.4238, 0.536], ["Ti", 0.3606, 0.8852, 0.5501], ["N", 0.6259, 0.7287, 0.8596], ["Ti", 0.6104, 0.527, 0.7701], ["O", 0.3687, 0.8598, 0.9753], ["O", 0.541, 0.1562, 0.7814], ["Ti", 0.3736, 0.3465, 0.757], ["N", 0.8423, 0.5098, 0.6528], ["O", 0.577, 0.1822, 0.6996], ["O", 0.5427, 0.39, 0.7513], ["O", 0.1051, 0.0468, 0.7524], ["Ti", 0.7819, 0.6333, 0.6233], ["N", 0.3671, 0.3556, 0.5045], ["O", 0.4909, 0.1339, 0.8686], ["Ti", 0.4791, 0.4964, 0.6773], ["Ti", 0.9843, 0.5751, 0.6821], ["O", 0.1608, 0.2063, 0.5038], ["O", 0.5964, 0.1467, 0.4747], ["O", 0.5626, 0.2584, 0.5583], ["O", 0.1774, 0.0466, 0.9686], ["O", 0.778, 0.3507, 0.5867], ["O", 0.5031, 0.9134, 0.8973], ["O", 0.764, 0.3204, 0.7078], ["O", 0.9679, 0.9979, 0.9572], ["O", 0.3639, 0.6842, 0.9087], ["Ti", 0.8642, 0.9015, 0.6616], ["O", 0.3213, 0.2093, 0.7432], ["Ti", 0.5328, 0.4545, 0.941], ["O", 0.0719, 0.3103, 0.9406], ["O", 0.7362, 0.5529, 0.7358], ["O", 0.7749, 0.27, 0.516], ["O", 0.8234, 0.8715, 0.721], ["O", 0.7384, 0.9779, 0.6524], ["Ti", 0.2853, 0.818, 0.7773], ["O", 0.8698, 0.127, 0.5828], ["O", 0.9536, 0.031, 0.6844], ["O", 0.312, 0.1615, 0.5696], ["Ti", 0.539, 0.7672, 0.7133], ["N", 0.7157, 0.5283, 0.8224], ["O", 0.3365, 0.0061, 0.7889], ["O", 0.29, 0.9074, 0.6025], ["O", 0.7331, 0.2939, 0.7954], ["O", 0.3035, 0.7619, 0.5222], ["O", 0.9892, 0.9064, 0.8869], ["O", 0.6742, 0.744, 0.5064], ["O", 0.6792, 0.9694, 0.9352], ["Ti", 0.9719, 0.1158, 0.6281], ["O", 0.0869, 0.4369, 0.878], ["O", 0.5326, 0.5298, 0.5212], ["O", 0.1581, 0.2933, 0.8271], ["Ti", 0.7772, 0.6964, 0.7193], ["Ti", 0.9244, 0.3143, 0.7094], ["Ti", 0.2515, 0.211, 0.6324], ["Ti", 0.5385, 0.7674, 0.8107], ["O", 0.025, 0.0113, 0.5256], ["O", 0.1421, 0.5699, 0.6694], ["O", 0.8689, 0.5597, 0.8915], ["O", 0.6108, 0.3374, 0.8742], ["O", 0.1067, 0.1264, 0.8847], ["O", 0.9014, 0.9801, 0.796], ["N", 0.6585, 0.7129, 0.668], ["O", 0.1143, 0.1418, 0.6014], ["Ti", 0.0448, 0.6822, 0.7769], ["Ti", 0.7384, 0.3744, 0.8442], ["O", 0.6792, 0.504, 0.9515], ["O", 0.61, 0.1173, 0.9795], ["O", 0.578, 0.7416, 0.9579], ["O", 0.5106, 0.5994, 0.7206], ["O", 0.3087, 0.2854, 0.8974], ["Ti", 0.87, 0.9718, 0.557], ["Ti", 0.5328, 0.0621, 0.9224], ["O", 0.9335, 0.2525, 0.6547], ["O", 0.8775, 0.8766, 0.4938], ["O", 0.2781, 0.9127, 0.7167], ["O", 0.7367, 0.0413, 0.5309], ["O", 0.4553, 0.4957, 0.987], ["O", 0.7645, 0.8637, 0.5756], ["Ti", 0.6082, 0.0771, 0.6594], ["Ti", 0.1059, 0.0036, 0.9173], ["Ti", 0.2524, 0.0631, 0.738], ["O", 0.6038, 0.056, 0.5925], ["O", 0.3696, 0.3215, 0.6166], ["Ti", 0.7417, 0.3629, 0.6471], ["O", 0.4578, 0.0317, 0.65], ["Ti", 0.1814, 0.4418, 0.6988], ["O", 0.2239, 0.908, 0.8992], ["Ti", 0.478, 0.0536, 0.8133], ["Ti", 0.7061, 0.1925, 0.571], ["Ti", 0.4487, 0.3066, 0.8695], ["O", 0.6963, 0.2051, 0.6325], ["Ti", 0.6656, 0.2234, 0.7476], ["O", 0.2626, 0.5478, 0.8387], ["Ti", 0.357, 0.8319, 0.8929], ["O", 0.4299, 0.7894, 0.7565], ["N", 0.894, 0.4081, 0.9708], ["O", 0.6349, 0.6342, 0.5897], ["Ti", 0.6711, 0.6018, 0.5323], ["N", 0.3731, 0.7858, 0.834], ["O", 0.1719, 0.3132, 0.6622], ["O", 0.6053, 0.4275, 0.652], ["O", 0.9005, 0.7326, 0.8191]]}, "definitions": "The barrier for holes is the channel's valence edge less the insulator's, and that for electrons is the insulator's conduction edge less the channel's. By our own rule, the glass's valence edge passes over one filled level for every 20 anions, which in oxides usually puts it 0.2 to 0.7 eV under the highest, and with nitrogen can put it further. Its conduction edge passes over up to as many empty levels that are spread over fewer than ten atoms.", "notes_on_the_results": {"caveats": ["The channel has next to no gap in this calculation, and any that the real one has would lower the barrier for electrons."]}, "run_times": ["r²SCAN and HSE06 on the channel's crystal in our DFT code (8 atoms): 55 s on 16 vCPUs (Intel Xeon).", "melt, quench and vibrations of the glass with PET-MAD, 6 runs (105 atoms): 2,280 to 2,873 s each on 4 vCPUs (AMD EPYC).", "r²SCAN relaxation of the glass in our DFT code, 6 runs (105 atoms): 161 to 489 s each on 16 vCPUs (AMD EPYC).", "levels of the glass in our DFT code, once with HSE06 and twice with dielectric-dependent PBE0, 6 runs (105 atoms): 326 to 529 s each on 16 vCPUs (AMD EPYC, Intel Xeon).", "melt and quench of the insulator on the channel with PET-MAD, 10 runs (237 atoms): 1,225 to 3,063 s each on 16 vCPUs (AMD EPYC).", "r²SCAN relaxation of the stack in our DFT code, 10 runs (237 atoms): 334 to 935 s each on 16 vCPUs (AMD EPYC, Intel Xeon)."]}